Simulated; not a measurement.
{"formula": "AgMg5O6", "space_group": "C2/m", "property": "relaxed structure and formation energy", "method": {"name": "r²SCAN", "program": "dft", "known_error": "On oxides and halides in our tests, it missed measured formation enthalpies by 0.07 eV per atom and volumes by 1% on average. Its competing phases and elements may have used any of our builds. Put on one zero, their energies agreed within 0.13 meV per atom in nine of ten, but about one magnetic run in fifty ended in another state."}, "notes": ["A learned potential took the relaxation's first steps, and DFT finished it. No distortion of lower symmetry was looked for, except any that an order of spins or orbitals brings, so the crystal may be unstable against one.", "The hull is built from a list of measured and predicted phases of these elements, in the same method. Most of those were relaxed by a learned potential and then loosely by DFT, which in a few left the potential's cell as it was.", "In our tests the cohesive energies of 22 transition metals missed by 0.4 eV per atom on average, and a compound carries its elements' errors in proportion.", "A label such as Mg1 counts that element's sites, in the structure's order.", "The formation energy is relative to fcc Ag, hcp Mg and O₂ molecules.", "Our list of phases has no other structure of this formula, so none was compared.", "Its gap is called direct or indirect in the zone of the magnetic cell, which is twice as large as the crystal's primitive cell and folds its bands.", "r²SCAN can choose the wrong magnetic order, or give one to a crystal that really has none."], "caution": "Some of these results are doubtful; see the notes after them.", "structure": {"cell": {"a": 5.367, "b": 8.988, "c": 5.362, "beta": 112.58}, "sites": [["Ag", "2a", 0, 0, 0], ["Mg", "2d", 0, 0.5, 0.5], ["Mg", "4g", 0, 0.3361, 0], ["Mg", "4h", 0, 0.162, 0.5], ["O", "4i", 0.2742, 0, 0.7247], ["O", "8j", 0.2441, 0.3245, 0.7467]], "relaxed_in": "r²SCAN", "before_relaxation": {"source": "a calculated one from the Alexandria database", "space_group": "C2/m", "cell": {"a": 5.438, "b": 9.101, "c": 5.433, "beta": 112.64}, "sites": [["Ag", "2a", 0, 0, 0], ["Mg", "2d", 0, 0.5, 0.5], ["Mg", "4g", 0, 0.3361, 0], ["Mg", "4h", 0, 0.1615, 0.5], ["O", "4i", 0.2749, 0, 0.724], ["O", "8j", 0.2439, 0.3237, 0.7463]]}}, "values": {"formation_energy_eV_per_atom": -2.417, "energy_above_hull_meV_per_atom": 86, "cohesive_energy_eV_per_atom": 4.79, "band_gap_eV": 0.82, "gap_is_direct": false, "least_direct_gap_eV": 0.89, "density_g_per_cm3": 4.53, "volume_Å3_per_atom": 9.95, "magnetic_order": "antiferromagnetic", "kind_of_order_is_decided_in_this_method": true, "net_moment_μB_per_formula_unit": 0.0, "dimensions_of_bonding": 3, "is_polar": false, "nearest_neighbours_Å": {"Mg–O": 2.01, "Ag–O": 2.19}, "neighbours": {"Ag": "6 O (4 at 2.19 and 2 at 2.45 Å) [AgO₆ octahedron, uneven bonds]", "Mg1": "6 O (2 at 2.01 and 4 at 2.15 Å) [MgO₆ octahedron, angles 86 to 94°]", "Mg2": "6 O (2 at 2.09, 2 at 2.11 and 2 at 2.22 Å) [MgO₆ octahedron, angles 85 to 98°]", "Mg3": "6 O (2 at 2.07, 2 at 2.09 and 2 at 2.25 Å) [MgO₆ octahedron, angles 86 to 99°]", "O1": "5 Mg (1 at 2.01, 2 at 2.09 and 2 at 2.11 Å) and 1 Ag at 2.45 Å", "O2": "5 Mg at 2.07 to 2.25 Å and 1 Ag at 2.19 Å"}, "shortest_distances_of_other_pairs_Å": {"Mg–Mg": 2.91, "Ag–Mg": 2.98}, "lowest_mixture_of_other_formulas": [{"formula": "MgO", "space_group": "Fm-3m", "share_of_atoms": 0.833, "formation_energy_eV_per_atom": -2.973, "structure_is_from": "the Materials Project"}, {"formula": "AgO", "space_group": "P2_1/c", "share_of_atoms": 0.167, "formation_energy_eV_per_atom": -0.156, "structure_is_from": "the Materials Project"}], "energy_above_that_mixture_meV_per_atom": 86}, "notes_on_the_results": {"notes": ["Through its 6 O, Ag shares edges with 12 Mg, and corners with 6 Mg. Through their 6 O, Mg1 and Mg3 each share edges with 2 Ag and 10 Mg, and corners with 2 Ag and 4 Mg (Mg–O–Mg 168 to 176°). Through its 6 O, Mg2 shares edges with 3 Ag and 9 Mg, and corners with 6 Mg (Mg–O–Mg 168 to 176°).", "Without a U, the gap in r²SCAN of a compound with moments on an open d shell can be several times too narrow."]}, "run_times": {"relaxation_and_ground_state": ["The learned potential PET-MAD, first guess at the structure, which DFT may not use (12 atoms): 14 s on 4 vCPUs (AMD EPYC).", "r²SCAN single point, 5 runs (12 atoms): from 9 s (180 k-points, light settings) to 13 s (192 k-points, spin-polarised, light settings) on 4 vCPUs (AMD EPYC), summing to 58 s.", "r²SCAN single point, 9 runs (spin-polarised): from 8 s (24 atoms, 90 k-points, light settings) to 18 s (24 atoms, 196 k-points) on 16 vCPUs (AMD EPYC), summing to 1.8 min.", "r²SCAN relaxation, 2 runs (spin-polarised): 12 s (12 atoms, 180 k-points, 7 steps) and 20 s (24 atoms, 196 k-points, 4 steps) on 16 vCPUs (AMD EPYC).", "r²SCAN single point with band energies, 3 runs (24 atoms, 196 k-points, spin-polarised): from 16 s (bands at 17 k-points) to 33 s (bands at 163 k-points) on 16 vCPUs (AMD EPYC), summing to 76 s.", "Together these used 62 vCPU-minutes."]}}